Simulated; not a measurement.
{"material": "amorphous SiO₂/largely crystalline HfO₂ with an oxide layer of 75% Be and 25% Y", "family": "dipole layers between amorphous silica and largely crystalline hafnia", "design": {"dopant": "Be", "codopant": "Y", "share": 25}, "added_cations_1e14_per_cm2": {"Be": 5.44, "Y": 1.81}, "method": "Learned potentials made this structure. NEP89 quenched the two films, and PET-MAD relaxed them, and then, with every mass set to 25 u, melted the middle of the stack at 5000 K, held it at 3200 K for 4.5 ps, cooled it to 1400 K in 9 ps and then to 100 K, and relaxed it. r²SCAN at 500 eV (PAW, Γ point, dipole correction) then relaxed it for up to 12 steps, towards 0.12 eV/Å. Atoms tagged 0 stayed where the potentials put them, and those tagged 2 moved as one body. The undoped stacks' and crystalline oxides' values were calculated beforehand in the DFT code, with the same PAW files. A threshold shift is the vacuum step of a blank, which is the same stack with a layer of HfO₂, less this stack's.", "check_against_measurements": "This method missed its check: for six elements, differences between mean shifts were 0.32 V off, where 0.25 was allowed and predicting no change gives 0.44. That supports a large change's direction, and not its size. The other quantities are unchecked. No measured shift was compared for Be. Measured with Y alone, in other stacks: −0.14 V for 0.1 nm of its oxide, and −0.22 V for 0.7 nm (Zheng et al., IEEE Transactions on Electron Devices, 2022).", "limits": "There is no silicon channel, gate metal or fixed charge, and the layer was put at the interface by hand. The potentials have no explicit long-range electrostatics. PET-MAD's energies favour large dipoles more than r²SCAN's do, so it probably exaggerates differences between layers. The slab's free faces can set its gap. The melt's height is fixed by an assumed volume for each oxide, which the added thickness mostly repeats.", "note": "This is one small glass. Its step scatters from glass to glass by 0.6 to 1.2 V, depending on the layer, so only the mean of many is a prediction. A state's shares are as the DFT code divides it among the atoms, and another division would give other shares.", "zero_of_the_shifts": "The blank only adds HfO₂ to HfO₂, which should shift nothing, yet its vacuum step lies 0.26 ± 0.05 V from that of the stack with no layer, for an unknown cause. So the zero of these shifts is unsure by about that much, and those from the blank were mostly more negative than the measured ones. This layer's mean shift is negative from the blank and positive from the stack with no layer, so the calculation doesn't show which way it moves a threshold.", "threshold_shift_of_all_cells_V": {"mean": -0.084, "standard_error": 0.073, "cells": 128, "mean_from_the_stack_with_no_layer": 0.18}, "r2SCAN": {"vacuum_step_hafnia_less_silica_eV": -1.782, "slab_gap_eV": 2.778, "highest_filled_state_shares": {"Si": 0.07, "O": 0.93, "Hf": 0.0, "Be": 0.0, "Y": 0.0}, "lowest_empty_state_shares": {"Si": 0.0, "O": 0.4, "Hf": 0.59, "Be": 0.0, "Y": 0.0}, "threshold_shift_V": -0.084, "largest_force_left_eV_per_angstrom": 0.108, "dopants": {"Be": {"effective_coordination_number": 3.57, "oxygen_bond_angstrom": 1.617, "share_of_its_oxygens_on_Si": 0.47, "share_of_its_oxygens_on_Hf": 0.63}, "Y": {"effective_coordination_number": 5.06, "oxygen_bond_angstrom": 2.22, "share_of_its_oxygens_on_Si": 0.09, "share_of_its_oxygens_on_Hf": 1.0}}, "Si_O_Si_bridges": 39, "oxygens_on_one_Si": 16, "O_O_bonds": 0}, "structure_from_the_learned_potentials": {"cell_angstrom": [10.5, 10.5, 28.0], "elements": "Si O O O O Si O Si O O O O O O O O Si O O O O Si Si O Si Si Si Si O O O O O O O O O Si O O O Si Si O O O Si O Si Si Si Si O O Si O O O O O O O Si Si O O Si Si O Si O O O O O O O Hf O O O O O O Hf Hf Hf Hf Hf Hf Hf O O Hf Hf Hf Hf Hf Hf Hf Hf Hf Hf O O O O O Hf O O O Hf O O Hf O O O O O O O O O O O O O Hf O O Hf O O O O O Hf O O O O O O O O Be O O Y O Be O Be Be Y O Be Be O", "tags": "00000110011001011111111110001000100000011011111001110100100101001111111022111212111212111222212111111221221221112122111222122212221122221112211211111111111111111", "positions_angstrom": [[9.438, 1.567, 7.384], [3.667, 6.087, 7.543], [10.252, 8.343, 5.763], [7.912, 2.169, 7.536], [0.241, 3.894, 8.665], [4.842, 6.633, 11.098], [0.084, 8.553, 17.178], [0.986, 3.529, 7.291], [6.335, 0.138, 7.298], [1.059, 7.268, 12.545], [6.223, 0.603, 11.886], [3.45, 8.221, 9.066], [4.907, 9.695, 5.406], [2.106, 2.487, 10.027], [9.073, 8.654, 8.262], [10.456, 0.525, 13.908], [5.645, 8.123, 13.343], [8.245, 1.718, 10.791], [0.925, 5.521, 10.631], [4.403, 2.766, 17.162], [5.588, 9.621, 13.901], [0.39, 8.637, 11.758], [9.374, 2.595, 11.526], [4.917, 7.076, 14.38], [10.215, 4.959, 9.727], [6.342, 1.71, 7.653], [2.511, 9.424, 8.476], [1.383, 8.343, 5.966], [6.847, 1.703, 17.337], [2.467, 2.821, 7.414], [5.47, 8.047, 7.346], [5.261, 2.635, 6.837], [5.583, 5.542, 12.026], [9.355, 0.16, 6.603], [1.267, 4.969, 6.617], [10.402, 2.577, 6.528], [9.43, 6.233, 9.003], [3.481, 10.419, 5.818], [10.253, 1.352, 8.778], [1.754, 10.36, 9.54], [5.355, 6.553, 9.57], [2.72, 5.62, 6.296], [5.827, 4.13, 12.767], [9.39, 4.035, 10.798], [6.041, 1.751, 9.305], [9.43, 8.936, 12.396], [1.929, 5.913, 11.788], [7.583, 8.795, 6.018], [6.082, 9.27, 6.483], [6.627, 1.771, 10.817], [6.513, 0.389, 13.497], [9.221, 7.736, 9.562], [2.229, 6.995, 5.533], [0.184, 1.468, 11.382], [9.071, 9.065, 6.674], [2.196, 9.582, 5.248], [2.321, 1.663, 13.069], [1.453, 8.596, 7.572], [3.56, 4.339, 5.63], [0.158, 8.213, 10.246], [3.37, 10.364, 7.458], [6.012, 1.634, 14.383], [4.518, 7.212, 8.355], [3.714, 2.834, 6.317], [1.409, 9.811, 12.154], [5.103, 8.058, 11.828], [1.057, 0.804, 12.734], [0.468, 6.967, 14.196], [3.244, 6.453, 11.078], [1.108, 1.36, 9.734], [6.257, 3.15, 11.59], [3.457, 1.497, 5.387], [0.189, 9.865, 20.726], [3.694, 2.092, 20.934], [1.839, 6.788, 15.057], [2.328, 5.014, 13.016], [5.275, 0.649, 18.86], [7.192, 0.619, 22.314], [8.728, 2.284, 15.429], [7.188, 9.865, 20.727], [8.573, 6.208, 15.633], [6.682, 6.843, 17.195], [5.17, 4.864, 15.754], [5.44, 7.026, 22.745], [7.132, 5.076, 18.621], [3.692, 0.618, 22.313], [8.911, 2.222, 17.476], [7.097, 10.174, 18.599], [6.571, 6.187, 15.258], [1.94, 8.456, 21.21], [8.941, 3.21, 21.23], [8.939, 4.584, 22.699], [1.942, 1.769, 22.75], [8.737, 7.726, 17.15], [5.441, 8.456, 21.21], [0.039, 9.975, 18.593], [3.285, 5.184, 14.9], [9.145, 4.299, 15.013], [6.012, 2.938, 15.838], [3.806, 4.489, 18.544], [3.803, 9.755, 18.575], [7.19, 5.876, 22.324], [3.69, 5.876, 22.324], [7.623, 9.32, 16.877], [8.94, 7.025, 22.745], [5.439, 9.83, 22.677], [10.112, 8.253, 14.607], [1.938, 4.584, 22.699], [5.442, 3.208, 21.231], [1.896, 8.987, 19.075], [7.46, 4.138, 16.782], [2.863, 0.34, 17.297], [0.19, 5.875, 22.323], [1.478, 6.145, 18.8], [3.688, 4.616, 20.745], [0.191, 0.619, 22.313], [0.19, 1.162, 17.404], [6.992, 4.415, 13.999], [8.867, 8.704, 19.072], [0.189, 4.617, 20.744], [5.44, 4.584, 22.698], [7.191, 4.618, 20.744], [4.052, 8.095, 17.406], [0.191, 2.094, 20.934], [8.943, 9.828, 22.678], [1.939, 7.025, 22.743], [2.517, 3.362, 15.032], [3.691, 7.34, 20.928], [0.19, 7.339, 20.926], [8.941, 8.455, 21.21], [8.866, 3.521, 19.072], [9.246, 2.787, 13.127], [1.942, 3.208, 21.23], [8.942, 1.768, 22.752], [7.19, 7.339, 20.927], [7.192, 2.094, 20.936], [1.955, 3.424, 18.906], [5.605, 3.432, 19.116], [0.147, 4.801, 18.655], [5.443, 1.768, 22.752], [1.942, 9.831, 22.678], [2.966, 5.293, 16.907], [5.682, 8.618, 19.099], [3.686, 9.864, 20.725], [8.064, 7.723, 10.668], [8.957, 6.048, 18.453], [4.47, 3.678, 13.541], [9.49, 9.622, 13.863], [8.799, 0.731, 18.873], [5.21, 5.92, 18.801], [2.062, 2.224, 16.863], [10.324, 5.498, 13.966], [9.094, 1.451, 14.116], [8.098, 0.146, 13.845], [3.002, 2.894, 13.601], [8.145, 8.022, 12.14], [2.039, 7.427, 17.229], [7.208, 7.596, 13.386], [5.34, 7.392, 18.078], [5.478, 2.056, 18.252], [10.299, 3.947, 16.749]]}, "structure_after_r2SCAN": {"cell_angstrom": [10.5, 10.5, 28.0], "elements": "Si O O O O Si O Si O O O O O O O O Si O O O O Si Si O Si Si Si Si O O O O O O O O O Si O O O Si Si O O O Si O Si Si Si Si O O Si O O O O O O O Si Si O O Si Si O Si O O O O O O O Hf O O O O O O Hf Hf Hf Hf Hf Hf Hf O O Hf Hf Hf Hf Hf Hf Hf Hf Hf Hf O O O O O Hf O O O Hf O O Hf O O O O O O O O O O O O O Hf O O Hf O O O O O Hf O O O O O O O O Be O O Y O Be O Be Be Y O Be Be O", "tags": "00000110011001011111111110001000100000011011111001110100100101001111111022111212111212111222212111111221221221112122111222122212221122221112211211111111111111111", "positions_angstrom": [[9.438, 1.567, 7.384], [3.667, 6.087, 7.543], [10.252, 8.343, 5.763], [7.912, 2.169, 7.536], [0.241, 3.894, 8.665], [4.733, 6.65, 11.081], [-0.161, 8.655, 17.107], [0.986, 3.529, 7.291], [6.335, 0.138, 7.298], [0.922, 7.306, 12.526], [6.093, 0.615, 11.857], [3.45, 8.221, 9.066], [4.907, 9.695, 5.406], [2.077, 2.483, 10.058], [9.073, 8.654, 8.262], [10.31, 0.563, 13.899], [5.527, 8.164, 13.287], [8.155, 1.691, 10.793], [0.839, 5.511, 10.648], [4.164, 2.823, 17.105], [5.444, 9.647, 13.876], [0.283, 8.689, 11.743], [9.284, 2.59, 11.496], [4.771, 7.122, 14.311], [10.168, 4.943, 9.71], [6.342, 1.71, 7.653], [2.511, 9.424, 8.476], [1.383, 8.343, 5.966], [6.611, 1.774, 17.285], [2.467, 2.821, 7.414], [5.47, 8.047, 7.346], [5.261, 2.635, 6.837], [5.419, 5.546, 12.033], [9.355, 0.16, 6.603], [1.267, 4.969, 6.617], [10.402, 2.577, 6.528], [9.43, 6.233, 9.003], [3.481, 10.419, 5.818], [10.253, 1.352, 8.778], [1.75, 10.353, 9.545], [5.303, 6.513, 9.579], [2.72, 5.62, 6.296], [5.674, 4.126, 12.747], [9.303, 4.011, 10.737], [5.995, 1.767, 9.287], [9.309, 9.009, 12.336], [1.827, 5.968, 11.776], [7.583, 8.795, 6.018], [6.082, 9.27, 6.483], [6.538, 1.781, 10.809], [6.368, 0.415, 13.47], [9.189, 7.727, 9.553], [2.229, 6.995, 5.533], [0.106, 1.484, 11.376], [9.071, 9.065, 6.674], [2.196, 9.582, 5.248], [2.195, 1.681, 13.106], [1.453, 8.596, 7.572], [3.56, 4.339, 5.63], [0.111, 8.233, 10.239], [3.37, 10.364, 7.458], [5.852, 1.653, 14.348], [4.518, 7.212, 8.355], [3.714, 2.834, 6.317], [1.308, 9.84, 12.175], [5.022, 8.092, 11.762], [0.936, 0.83, 12.744], [0.277, 7.001, 14.136], [3.13, 6.533, 11.072], [1.099, 1.354, 9.741], [6.18, 3.165, 11.586], [3.457, 1.497, 5.387], [-0.06, 9.959, 20.654], [3.445, 2.185, 20.862], [1.63, 6.829, 15.016], [2.213, 5.063, 12.999], [5.018, 0.726, 18.786], [6.943, 0.713, 22.243], [8.53, 2.327, 15.381], [6.939, 9.959, 20.656], [8.377, 6.254, 15.584], [6.458, 6.922, 17.142], [4.959, 4.922, 15.734], [5.191, 7.12, 22.674], [6.904, 5.145, 18.556], [3.443, 0.711, 22.242], [8.681, 2.296, 17.422], [6.851, 10.262, 18.52], [6.37, 6.219, 15.236], [1.691, 8.55, 21.139], [8.692, 3.303, 21.158], [8.69, 4.677, 22.628], [1.693, 1.863, 22.678], [8.509, 7.802, 17.092], [5.192, 8.55, 21.138], [-0.204, 10.059, 18.53], [3.089, 5.248, 14.884], [8.947, 4.346, 14.948], [5.792, 2.986, 15.772], [3.589, 4.552, 18.478], [3.558, 9.832, 18.49], [6.941, 5.969, 22.253], [3.441, 5.97, 22.252], [7.382, 9.389, 16.81], [8.691, 7.118, 22.674], [5.19, 9.924, 22.606], [9.927, 8.288, 14.55], [1.689, 4.677, 22.627], [5.193, 3.302, 21.159], [1.654, 9.083, 19.006], [7.234, 4.202, 16.718], [2.62, 0.38, 17.187], [-0.059, 5.969, 22.252], [1.176, 6.272, 18.713], [3.44, 4.71, 20.673], [-0.058, 0.713, 22.242], [-0.03, 1.258, 17.387], [6.812, 4.422, 13.993], [8.621, 8.785, 19.002], [-0.06, 4.711, 20.672], [5.191, 4.678, 22.627], [6.942, 4.711, 20.672], [3.817, 8.155, 17.348], [-0.058, 2.188, 20.863], [8.694, 9.922, 22.607], [1.69, 7.119, 22.672], [2.316, 3.436, 14.999], [3.442, 7.433, 20.857], [-0.059, 7.432, 20.855], [8.692, 8.548, 21.139], [8.62, 3.604, 19.01], [9.123, 2.816, 13.092], [1.694, 3.302, 21.158], [8.693, 1.862, 22.68], [6.941, 7.432, 20.856], [6.944, 2.187, 20.864], [1.72, 3.521, 18.852], [5.382, 3.496, 19.049], [-0.09, 4.88, 18.588], [5.194, 1.862, 22.681], [1.693, 9.924, 22.607], [2.737, 5.382, 16.878], [5.446, 8.694, 19.024], [3.437, 9.958, 20.654], [8.008, 7.702, 10.631], [8.711, 6.12, 18.39], [4.329, 3.665, 13.537], [9.336, 9.664, 13.814], [8.553, 0.805, 18.809], [4.979, 5.992, 18.732], [1.844, 2.29, 16.808], [10.133, 5.536, 13.897], [8.939, 1.493, 14.086], [7.953, 0.183, 13.813], [2.856, 2.938, 13.597], [8.04, 8.061, 12.089], [1.793, 7.531, 17.152], [7.089, 7.651, 13.325], [5.106, 7.463, 18.016], [5.233, 2.129, 18.179], [10.082, 4.01, 16.695]]}, "run_times": ["melt and quench of 2 cells with the learned potential PET-MAD, 64 runs (161 atoms): 2,073 to 7,025 s each on 4 vCPUs (AMD EPYC, Intel Xeon).", "r²SCAN relaxation, 128 runs (161 atoms): 112 to 794 s each on 16 vCPUs (AMD EPYC, Intel Xeon).", "HSE06 single point, 4 runs (161 atoms): 350 to 705 s each on 16 vCPUs (AMD EPYC, Intel Xeon)."]}